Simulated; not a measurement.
{"formula": "In4Se3", "space_group": "Pnnm", "property": "relaxed structure and ground state", "method": {"name": "revPBE+D3", "program": "dft", "in_general": "The crystal is relaxed with density functional theory in a plane-wave PAW code, using revPBE+D3, with spin. That is revPBE, a GGA functional, with the D3(BJ) correction for dispersion forces. DFT starts from a learned potential's guess (PET-MAD or PET-OMat) where that lies near the starting structure, and from the starting structure too where the guess goes far. A few collinear magnetic orders are tried wherever a moment survives, and the relaxation keeps the starting symmetry unless such an order lowers it. All this is at 0 K, for perfectly ordered crystals, without zero-point energy, spin–orbit coupling or a Hubbard U."}, "values": {"volume_Å3_per_atom": 27.13, "density_g_per_cm3": 6.09, "formation_energy_eV_per_atom": -0.408, "band_gap_eV": 0.09, "least_direct_gap_eV": 0.1, "magnetic_order": "none"}, "structure": {"cell": {"a": 12.284, "b": 15.021, "c": 4.117}, "sites": [["In", "4g", 0.0228, 0.1831, 0], ["In", "4g", 0.0999, 0.4232, 0], ["In", "4g", 0.143, 0.026, 0], ["In", "4g", 0.1611, 0.7071, 0], ["Se", "4g", 0.343, 0.4143, 0], ["Se", "4g", 0.3515, 0.0893, 0], ["Se", "4g", 0.3628, 0.7691, 0]], "relaxed_in": "revPBE+D3", "starting_structure": "a calculated one from the Materials Project", "before_relaxation": {"space_group": "Pnnm", "cell": {"a": 12.485, "b": 15.579, "c": 4.115}, "sites": [["In", "4g", 0.0263, 0.188, 0], ["In", "4g", 0.1069, 0.4247, 0], ["In", "4g", 0.1439, 0.0361, 0], ["In", "4g", 0.1603, 0.7108, 0], ["Se", "4g", 0.343, 0.4293, 0], ["Se", "4g", 0.3472, 0.0988, 0], ["Se", "4g", 0.3599, 0.7705, 0]]}}, "notes_on_the_results": {"notes": ["Relaxed In₄Se₃: space group Pnnm, 28 atoms in the primitive cell, 27.13 Å³ per atom, 6.09 g/cm³", "Neighbours: In1 has 2 In at 2.78 and 2.80 Å and 4 Se (2 at 2.81 and 2 at 3.35 Å) [InSe₄, all to one side, with angles of 76, 94, 95 and 169°]. In2 has 5 Se (1 at 2.99, 2 at 3.13 and 2 at 3.29 Å) and 1 In at 3.37 Å [2 more Se at 3.69 Å]. In3 and In4 have 3 Se at 2.65 to 2.73 Å and 1 In at 2.78 to 2.80 Å [InSe₃, with angles of 98, 99, 101 and 106°]. Se1 has 5 In (2 at 2.66, 1 at 2.99 and 2 at 3.35 Å, the nearest two 101° apart). Se2 has 5 In (2 at 2.72, 1 at 2.73 and 2 at 3.29 Å). Se3 has 5 In (1 at 2.65, 2 at 2.81 and 2 at 3.13 Å).", "Formation energy: −0.408 eV per atom, from fcc In (space group Fm-3m, not its usual form) and trigonal Se (space group P3_121).", "Magnetism: no moments survive from a start with parallel spins.", "Band gap (revPBE+D3): 0.09 eV, indirect, from a point near k = (0, 0, 0.07) to a point near k = (0, 0.09, 0). At their nearest, the two edges' k-points lie 0.12 Å⁻¹ apart. The least direct gap is 0.10 eV, at a point near k = (0, 0.09, 0). Here k is in the reciprocal axes of the conventional cell."]}, "run_times": {"this_calculation": ["revPBE+D3 single point, 3 runs (28 atoms): from 11 s (20 k-points, light settings) to 49 s (12 k-points, spin-polarised) on 4 vCPUs (AMD EPYC), summing to 82 s.", "revPBE+D3 relaxation, 2 runs (28 atoms): 26 s (60 k-points, 5 steps) and 30 s (24 k-points, 9 steps) on 16 vCPUs (AMD EPYC).", "revPBE+D3 single point with band energies, 5 runs (28 atoms, 32 k-points): from 18 s (bands at 17 k-points) to 41 s (bands at 70 k-points) on 16 vCPUs (AMD EPYC), summing to 2.4 min.", "s-dftd3, D3 dispersion energies at several volumes (28 atoms): 2 s on 4 vCPUs (AMD EPYC).", "Together these used 58 vCPU-minutes."]}}